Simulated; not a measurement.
{"material": "amorphous SiO₂/largely crystalline HfO₂ with an oxide layer of 75% Sr and 25% Li", "family": "dipole layers between amorphous silica and largely crystalline hafnia", "design": {"dopant": "Sr", "codopant": "Li", "share": 25}, "added_cations_1e14_per_cm2": {"Li": 1.81, "Sr": 5.44}, "method": "Learned potentials made this structure. NEP89 quenched the two films, and PET-MAD relaxed them, and then, with every mass set to 25 u, melted the middle of the stack at 5000 K, held it at 3200 K for 4.5 ps, cooled it to 1400 K in 9 ps and then to 100 K, and relaxed it. r²SCAN at 500 eV (PAW, Γ point, dipole correction) then relaxed it for up to 12 steps, towards 0.12 eV/Å. Atoms tagged 0 stayed where the potentials put them, and those tagged 2 moved as one body. The undoped stacks' and crystalline oxides' values were calculated beforehand in the DFT code, with the same PAW files. A threshold shift is the vacuum step of a blank, which is the same stack with a layer of HfO₂, less this stack's.", "check_against_measurements": "This method missed its check: for six elements, differences between mean shifts were 0.32 V off, where 0.25 was allowed and predicting no change gives 0.44. That supports a large change's direction, and not its size. The other quantities are unchecked. No measured shift was compared for Li. Measured with Sr alone, in other stacks: the most negative of five caps of unknown dose (Kirsch et al., Applied Physics Letters, 2008), whose shifts were 0.25 to 0.6 V in size (Sivasubramani et al., VLSI Symposium 2007).", "limits": "There is no silicon channel, gate metal or fixed charge, and the layer was put at the interface by hand. The potentials have no explicit long-range electrostatics. PET-MAD's energies favour large dipoles more than r²SCAN's do, so it probably exaggerates differences between layers. The slab's free faces can set its gap. The melt's height is fixed by an assumed volume for each oxide, which the added thickness mostly repeats.", "note": "This is one small glass. Its step scatters from glass to glass by 0.6 to 1.2 V, depending on the layer, so only the mean of many is a prediction. A state's shares are as the DFT code divides it among the atoms, and another division would give other shares.", "zero_of_the_shifts": "The blank only adds HfO₂ to HfO₂, which should shift nothing, yet its vacuum step lies 0.26 ± 0.05 V from that of the stack with no layer, for an unknown cause. So the zero of these shifts is unsure by about that much, and those from the blank were mostly more negative than the measured ones.", "threshold_shift_of_all_cells_V": {"mean": -1.219, "standard_error": 0.075, "cells": 128, "mean_from_the_stack_with_no_layer": -0.954}, "r2SCAN": {"vacuum_step_hafnia_less_silica_eV": -0.183, "slab_gap_eV": 3.679, "highest_filled_state_shares": {"O": 0.95, "Si": 0.03, "Hf": 0.0, "Li": 0.0, "Sr": 0.03}, "lowest_empty_state_shares": {"O": 0.68, "Si": 0.26, "Hf": 0.01, "Li": 0.0, "Sr": 0.05}, "threshold_shift_V": -0.815, "largest_force_left_eV_per_angstrom": 0.107, "dopants": {"Li": {"effective_coordination_number": 3.1, "oxygen_bond_angstrom": 1.933, "share_of_its_oxygens_on_Si": 0.0, "share_of_its_oxygens_on_Hf": 1.0}, "Sr": {"effective_coordination_number": 5.19, "oxygen_bond_angstrom": 2.551, "share_of_its_oxygens_on_Si": 0.68, "share_of_its_oxygens_on_Hf": 0.64}}, "Si_O_Si_bridges": 40, "oxygens_on_one_Si": 16, "O_O_bonds": 0}, "structure_from_the_learned_potentials": {"cell_angstrom": [10.5, 10.5, 29.0], "elements": "O O Si Si Si Si O Si O O O Si O O O O O O O O Si Si Si Si O O O O O O O Si O O O O O O Si O Si O O O Si Si Si Si O O Si Si Si O O O Si O O O O O O Si Si Si O O O O O O Hf O O O Hf O Hf O O Hf Hf O Hf O O O O Hf O Hf Hf O O O O O O O O O O O O O O O O Hf O O Hf Hf O Hf O O O O Hf Hf Hf O Hf Hf Hf Hf O O O O O O Hf O O O O Hf Hf O O Hf Li Sr O Sr O Sr O O Sr O O Sr O Sr Li", "tags": "010000111110011101010010010000100010011011011011111011111011000100110000112111222221222122211122112221212111111212222112121212211211222112112121111111111111111", "positions_angstrom": [[1.488, 1.186, 7.163], [4.458, 1.597, 10.182], [5.208, 3.607, 6.508], [2.001, 6.512, 8.728], [0.108, 1.765, 7.858], [2.524, 10.424, 6.937], [2.794, 5.888, 12.513], [10.312, 3.175, 12.984], [4.154, 3.465, 13.753], [3.391, 9.986, 13.28], [9.343, 4.291, 12.286], [10.142, 4.735, 8.158], [2.964, 9.984, 8.456], [9.562, 10.268, 10.484], [3.922, 9.68, 10.697], [2.62, 1.231, 15.012], [0.076, 7.246, 5.364], [7.141, 7.394, 13.468], [6.92, 10.474, 6.376], [7.518, 5.347, 18.096], [5.449, 0.636, 6.71], [6.545, 5.991, 6.649], [4.719, 6.251, 16.289], [3.738, 6.014, 6.372], [5.057, 3.62, 8.124], [6.595, 3.462, 9.927], [7.717, 6.801, 5.893], [5.443, 2.107, 6.031], [2.614, 6.814, 5.54], [1.752, 9.341, 6.006], [2.461, 7.069, 10.133], [5.653, 4.68, 9.187], [9.348, 0.839, 7.349], [1.266, 7.563, 7.732], [7.419, 8.934, 11.229], [9.539, 5.99, 7.337], [3.376, 6.123, 7.957], [1.853, 8.366, 12.143], [9.491, 5.422, 11.104], [9.103, 8.836, 6.479], [2.706, 9.728, 11.844], [0.349, 1.766, 9.476], [10.342, 3.314, 7.377], [6.353, 4.746, 13.081], [6.074, 2.072, 10.569], [9.23, 7.217, 6.293], [5.76, 3.31, 13.451], [3.355, 10.244, 14.925], [4.71, 5.199, 10.34], [9.328, 4.709, 9.619], [0.151, 0.891, 10.855], [4.172, 0.146, 9.335], [1.841, 6.821, 11.62], [8.498, 6.652, 11.385], [0.453, 6.088, 11.326], [9.305, 8.837, 13.14], [8.192, 7.963, 12.407], [7.96, 9.428, 8.573], [1.631, 0.36, 11.314], [7.14, 0.864, 10.309], [6.523, 4.466, 6.081], [3.907, 4.44, 5.944], [3.986, 0.092, 6.19], [7.992, 9.976, 10.133], [1.427, 7.761, 6.116], [8.323, 10.082, 7.147], [5.871, 2.258, 12.154], [3.762, 8.461, 17.906], [5.176, 6.732, 6.182], [1.083, 5.178, 8.768], [6.45, 5.825, 8.3], [5.37, 0.556, 8.329], [7.565, 1.15, 19.312], [2.295, 0.586, 19.846], [7.526, 4.298, 21.814], [1.043, 3.438, 19.214], [3.919, 7.193, 19.515], [7.261, 10.37, 17.776], [7.527, 8.079, 23.193], [0.532, 6.832, 21.611], [4.027, 4.303, 21.823], [5.778, 5.414, 22.097], [4.025, 8.082, 23.199], [5.634, 5.589, 19.993], [5.777, 0.17, 22.105], [0.527, 4.302, 21.823], [9.277, 1.533, 23.586], [4.127, 0.455, 17.854], [2.276, 1.538, 23.593], [4.027, 2.834, 23.217], [5.777, 1.535, 23.583], [0.333, 7.214, 19.361], [7.56, 6.795, 19.514], [2.386, 9.359, 15.856], [2.277, 9.23, 23.63], [2.277, 3.982, 23.636], [0.663, 5.95, 17.891], [6.176, 2.593, 18.792], [9.273, 3.978, 23.635], [0.53, 9.556, 21.813], [4.019, 1.584, 21.63], [9.326, 0.243, 19.97], [2.275, 6.787, 23.576], [9.871, 2.824, 14.5], [7.525, 1.58, 21.628], [9.336, 5.698, 20.049], [5.7, 7.532, 16.287], [8.979, 8.052, 19.166], [5.592, 4.834, 16.268], [4.18, 1.579, 19.468], [5.732, 0.398, 20.05], [4.015, 6.832, 21.613], [5.526, 9.304, 17.357], [0.529, 8.08, 23.198], [5.779, 9.226, 23.625], [2.277, 0.176, 22.111], [7.527, 9.553, 21.807], [3.826, 3.32, 18.443], [6.602, 2.574, 14.622], [4.025, 9.557, 21.813], [2.141, 4.964, 14.445], [0.527, 2.833, 23.218], [0.825, 1.726, 15.732], [9.278, 6.783, 23.565], [0.303, 1.67, 19.445], [9.277, 5.414, 22.097], [2.276, 5.42, 22.102], [2.182, 9.681, 18.093], [5.924, 8.023, 19.072], [5.78, 3.98, 23.636], [3.566, 6.232, 15.184], [0.478, 8.743, 17.811], [5.775, 6.786, 23.564], [0.529, 1.585, 21.63], [7.527, 2.831, 23.214], [1.016, 1.051, 17.623], [9.041, 2.46, 18.772], [9.276, 9.223, 23.623], [0.577, 5.984, 14.564], [5.731, 4.466, 18.342], [9.278, 0.17, 22.106], [2.148, 8.282, 19.715], [7.525, 6.826, 21.609], [2.118, 4.615, 18.147], [9.253, 9.549, 18.228], [5.225, 6.642, 12.259], [4.043, 5.907, 17.814], [3.238, 3.511, 11.464], [4.885, 10.254, 15.478], [7.784, 5.306, 14.832], [1.946, 3.759, 16.154], [2.484, 5.685, 19.911], [0.321, 8.337, 15.169], [1.371, 3.549, 12.995], [10.194, 0.261, 15.284], [4.546, 2.358, 16.036], [10.058, 1.794, 12.073], [8.254, 0.681, 14.045], [9.287, 4.365, 18.723]]}, "structure_after_r2SCAN": {"cell_angstrom": [10.5, 10.5, 29.0], "elements": "O O Si Si Si Si O Si O O O Si O O O O O O O O Si Si Si Si O O O O O O O Si O O O O O O Si O Si O O O Si Si Si Si O O Si Si Si O O O Si O O O O O O Si Si Si O O O O O O Hf O O O Hf O Hf O O Hf Hf O Hf O O O O Hf O Hf Hf O O O O O O O O O O O O O O O O Hf O O Hf Hf O Hf O O O O Hf Hf Hf O Hf Hf Hf Hf O O O O O O Hf O O O O Hf Hf O O Hf Li Sr O Sr O Sr O O Sr O O Sr O Sr Li", "tags": "010000111110011101010010010000100010011011011011111011111011000100110000112111222221222122211122112221212111111212222112121212211211222112112121111111111111111", "positions_angstrom": [[1.488, 1.186, 7.163], [4.534, 1.579, 10.24], [5.208, 3.607, 6.508], [2.001, 6.512, 8.728], [0.108, 1.765, 7.858], [2.524, 10.424, 6.937], [2.464, 5.865, 12.319], [10.157, 3.26, 12.863], [4.314, 3.624, 13.297], [3.397, 10.087, 13.122], [9.364, 4.442, 12.125], [10.142, 4.735, 8.158], [2.964, 9.984, 8.456], [9.591, 10.249, 10.451], [3.889, 9.667, 10.642], [2.525, 1.45, 14.675], [0.076, 7.246, 5.364], [6.876, 7.46, 13.362], [6.92, 10.474, 6.376], [7.416, 5.654, 17.658], [5.449, 0.636, 6.71], [6.545, 5.991, 6.649], [4.536, 6.601, 15.918], [3.738, 6.014, 6.372], [5.057, 3.62, 8.124], [6.585, 3.506, 9.961], [7.717, 6.801, 5.893], [5.443, 2.107, 6.031], [2.614, 6.814, 5.54], [1.752, 9.341, 6.006], [2.443, 7.168, 10.087], [5.653, 4.68, 9.187], [9.348, 0.839, 7.349], [1.266, 7.563, 7.732], [7.322, 9.064, 11.19], [9.539, 5.99, 7.337], [3.376, 6.123, 7.957], [1.761, 8.46, 12.091], [9.328, 5.573, 10.968], [9.103, 8.836, 6.479], [2.668, 9.777, 11.746], [0.341, 1.808, 9.459], [10.342, 3.314, 7.377], [6.662, 4.693, 12.896], [6.164, 2.066, 10.567], [9.23, 7.217, 6.293], [5.93, 3.341, 13.279], [3.307, 10.491, 14.7], [4.628, 5.159, 10.294], [9.25, 4.751, 9.542], [0.11, 0.927, 10.825], [4.172, 0.146, 9.335], [1.649, 6.958, 11.484], [8.22, 6.686, 11.266], [0.205, 6.436, 11.061], [9.159, 8.72, 13.083], [7.968, 7.989, 12.329], [7.96, 9.428, 8.573], [1.615, 0.442, 11.249], [7.254, 0.958, 10.113], [6.523, 4.466, 6.081], [3.907, 4.44, 5.944], [3.986, 0.092, 6.19], [8.006, 10.018, 10.103], [1.427, 7.761, 6.116], [8.323, 10.082, 7.147], [6.228, 2.107, 12.18], [3.671, 8.856, 17.668], [5.176, 6.732, 6.182], [1.083, 5.178, 8.768], [6.45, 5.825, 8.3], [5.37, 0.556, 8.329], [7.447, 1.492, 18.872], [2.167, 0.953, 19.478], [7.405, 4.646, 21.406], [0.801, 3.821, 18.823], [3.803, 7.515, 19.152], [7.205, 10.736, 17.288], [7.406, 8.427, 22.785], [0.411, 7.18, 21.204], [3.906, 4.652, 21.416], [5.656, 5.763, 21.689], [3.904, 8.43, 22.791], [5.52, 5.913, 19.575], [5.656, 0.518, 21.698], [0.406, 4.651, 21.415], [9.155, 1.881, 23.178], [3.96, 0.832, 17.48], [2.155, 1.886, 23.185], [3.905, 3.182, 22.809], [5.656, 1.883, 23.175], [0.218, 7.55, 18.969], [7.461, 7.099, 19.107], [2.335, 9.618, 15.631], [2.156, 9.578, 23.222], [2.156, 4.33, 23.228], [0.602, 6.342, 17.446], [6.032, 2.934, 18.401], [9.152, 4.326, 23.227], [0.408, 9.905, 21.405], [3.898, 1.933, 21.222], [9.193, 0.59, 19.555], [2.154, 7.136, 23.169], [9.62, 3.032, 14.369], [7.404, 1.928, 21.22], [9.232, 6.028, 19.631], [5.447, 7.923, 15.951], [8.843, 8.376, 18.74], [5.434, 5.209, 15.867], [4.077, 1.94, 19.088], [5.62, 0.708, 19.607], [3.894, 7.181, 21.205], [5.403, 9.659, 17.081], [0.408, 8.428, 22.79], [5.658, 9.574, 23.217], [2.156, 0.524, 21.703], [7.406, 9.901, 21.399], [3.689, 3.689, 18.107], [6.487, 2.724, 14.663], [3.904, 9.905, 21.405], [1.825, 5.211, 14.244], [0.406, 3.181, 22.81], [0.689, 1.921, 15.363], [9.157, 7.131, 23.157], [0.165, 2.014, 19.061], [9.156, 5.762, 21.689], [2.155, 5.768, 21.694], [2.059, 10.027, 17.803], [5.846, 8.342, 18.708], [5.659, 4.328, 23.228], [3.373, 6.491, 14.804], [0.354, 9.103, 17.481], [5.654, 7.134, 23.156], [0.407, 1.933, 21.223], [7.406, 3.179, 22.806], [0.884, 1.368, 17.268], [8.903, 2.783, 18.321], [9.154, 9.571, 23.215], [0.218, 6.132, 14.369], [5.615, 4.808, 17.922], [9.157, 0.518, 21.698], [2.01, 8.604, 19.376], [7.404, 7.175, 21.201], [1.976, 4.941, 17.816], [9.156, 9.903, 17.855], [5.026, 6.334, 12.431], [3.874, 6.262, 17.432], [3.056, 3.483, 11.297], [4.852, 10.588, 15.205], [7.929, 5.427, 14.734], [1.841, 3.997, 15.884], [2.34, 6.018, 19.536], [0.243, 8.541, 14.959], [1.243, 3.552, 13.024], [10.096, 0.433, 14.971], [4.298, 2.722, 15.717], [9.994, 1.882, 11.97], [7.786, 0.704, 14.331], [9.218, 4.661, 18.354]]}, "run_times": ["melt and quench of 2 cells with the learned potential PET-MAD, 64 runs (159 atoms): 2,457 to 6,247 s each on 4 vCPUs (AMD EPYC, Intel Xeon).", "r²SCAN relaxation, 128 runs (159 atoms): 148 to 805 s each on 16 vCPUs (AMD EPYC, Intel Xeon).", "HSE06 single point, 4 runs (159 atoms): 485 to 818 s each on 16 vCPUs (AMD EPYC, Intel Xeon)."]}